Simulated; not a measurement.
{"formula": "Sc6HfAl", "space_group": "P4/mmm", "property": "orbital make-up of the electronic states", "method": {"name": "r²SCAN, with Löwdin's projections of the states", "program": "our DFT code", "known_error": "In our tests on 61 crystals, our DFT code and VASP agreed within 0.05 eV on a centre and 1 point on a share nine times in ten, but another choice of orbitals often changes a share by 10 to 60% of itself, and typically moves a centre by 0.1 eV, or by 0.3 for an early metal's d and 0.7 for a metal's p."}, "notes": ["Our DFT code projects the states on free atoms' orbitals, made orthogonal by Löwdin's method, and our own script averages over energy, so counts and shares are approximate.", "A shell's centre is the mean energy of the middle 80% of its filled states, over all its element's atoms, and its marks are the means around their 10% and 90% points. Its count includes its share of the bonds, so a formally empty shell has one too.", "Energies are from the Fermi level, and states are counted down to −17 eV. A shell may have gaps between its marks, so its centre is a mean and needn't be a level. Weight in a distant band can pull a mark far out, and the centre too.", "Densities of states are of both spins, and are converged to about 5%, except beside narrow peaks and in dips. Those at the Fermi level are averaged over about 0.1 eV, so beside a steep edge they take in its tail.", "The rest of the states lies in shells that aren't named, such as most elements' outer s, or in no orbital, as between the atoms. Most metals' empty p shells aren't projected on, so their neighbours' counts and shares take in part of that weight.", "The d shell of Sc is wide enough to take in part of the neighbours' states, so its weight in the filled states and at the Fermi level can be too high.", "These states are calculated without spin–orbit coupling, which would split Hf 5d."], "caution": "The crystal's structure or ground state is in some doubt; see the notes after the results.", "structure": {"cell": {"a": 6.374, "c": 4.555}, "sites": [["Sc", "2e", 0, 0.5, 0.5], ["Sc", "4j", 0.247, 0.247, 0], ["Hf", "1b", 0, 0, 0.5], ["Al", "1d", 0.5, 0.5, 0.5]], "relaxed_in": "r²SCAN", "starting_structure": "a calculated one from the Alexandria database"}, "values": {"filled_shells": {"Sc 3d": {"electrons_per_atom": 1.8, "centre_eV": -1.01, "lower_mark_eV": -2.5, "upper_mark_eV": -0.2}, "Hf 5d": {"electrons_per_atom": 3.2, "centre_eV": -0.98, "lower_mark_eV": -2.2, "upper_mark_eV": -0.2}, "Al 3p": {"electrons_per_atom": 2.8, "centre_eV": -1.84, "lower_mark_eV": -3.5, "upper_mark_eV": -0.5}}, "states_at_the_fermi_level_per_eV_per_atom": 1.01, "mean_states_per_eV_per_atom_in_ranges_from_the_fermi_level": {"−1.5 to 0 eV": 1.12, "−0.3 to 0 eV": 1.12, "0 to 0.3 eV": 1.28, "0 to 1.5 eV": 1.32}, "shares_at_the_fermi_level_percent": {"Sc 3d": 70, "Hf 5d": 13, "Al 3p": 3, "the rest": 13}, "states_at_the_fermi_level_per_eV_per_atom_of_its_element": {"Sc 3d": 0.95, "Hf 5d": 1.09, "Al 3p": 0.25}}, "ground_state": {"method": "r²SCAN", "program": "our DFT code", "energy_above_hull_meV_per_atom": 112, "magnetic_order": "antiferromagnetic", "kind_of_order_is_decided_in_this_method": false}, "notes_on_the_results": {"notes": ["Within 1.5 eV of the Fermi level the density of states, per eV and atom and averaged over about 0.1 eV, is highest (1.58) at +1.15 eV. Within 1.5 eV of the Fermi level it is lowest (0.77) at the lower end of that range.", "The remaining notes are on the crystal's structure and ground state.", "The magnetic order is undecided, since the lowest states are too close to rank with confidence. DFT often gives a metal weak moments that the real one lacks, so this one's may not be real.", "In its magnetic order, a distortion strains the crystal by up to 0.3%, which is averaged out in the structure that is given."]}, "run_times": {"this_property": ["Our DFT code, r²SCAN single point with density of states (16 atoms, 144 k-points, 990-point k-mesh for the density of states, spin-polarised): 2.9 min on 16 vCPUs (Intel Xeon)."]}}